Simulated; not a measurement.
{"material": "amorphous B₂O₃ on 4H-SiC", "family": "amorphous insulators on GaN and silicon carbide", "design": {"channel": "4H-SiC", "host": "B", "guest": null, "share": 0.1, "nitrogen": 0}, "what": "one periodic stack of amorphous B₂O₃ and 4H-SiC(0001), with two interfaces", "formula": "B50C120H24O87Si120", "method": "Quenched from the melt with the learned potential PET-MAD, and partly relaxed in r²SCAN with the channel's inner planes held. The barriers use this stack's line-up, HSE06 edges for the channel, and dielectric-dependent PBE0 edges for the vibrating glass. The channel is two mirrored halves, whose backs are capped with hydrogen and face each other across a gap.", "check_against_measurements": {"summary": "Barriers for holes were compared with 18 photoemission values from three groups, mostly of simple oxides on GaN. A change of insulator within one group's values was 0.63 eV off, against 1.03 eV for predicting no change, but among the metal oxides alone it was hardly better than predicting no change. Barriers for electrons failed the same check (1.6 eV off, no better than no change), and oxynitrides, the interface's own dipole and the other properties are unchecked.", "properties": {"barrier for holes": {"bar": "missed, with an error in a change of 0.63 eV, where 0.5 was allowed and predicting no change gives 1.03", "least_change_taken_as_resolved": "0.65 eV"}}, "failed": {"barrier for electrons": "an error in a change of 1.63 eV, against a bar of 0.50 and 1.60 for predicting no change"}}, "known_limit": "Against 12 measured cases on GaN and SiC, ten of this method's conduction edges were within about 0.8 eV, as often high as low. MgO's was about 3 eV too low, and that of an oxide of Al and Ti 1.5 eV too high. So a change in the barrier for electrons between insulators was no better than predicting none.", "caveats": ["By our own rule, a cell is partly crystallised if its cations' strongest Bragg peak is over half a perfect crystal's. Glassy ones have 0.15 to 0.4 of it, and some lie between.", "The hybrid's gaps of these glasses can miss those of real films by about 2 eV either way. Silica's is 9.9 eV against a measured 8.9 (Afanas'ev and Stesmans, 2000), and MgO's barriers on GaN are 2.3 eV for holes and 0.1 for electrons, against a measured 1.2 and 2.8 (Supardan and colleagues, 2019)."], "quench_ps": 13.8, "partly_crystallised": false, "strongest_bragg_peak_of_the_cations": 0.147, "barriers_ev": {"electrons": 3.807, "holes": 3.44}, "r2scan_gap_at_one_k_point_ev": 3.117, "largest_force_left_ev_angstrom": 0.061, "structure_from_learned_potential": {"lattice_angstrom": [[9.228, 5.328, 0.0], [-9.228, 5.328, 0.0], [0.0, 0.0, 47.725]], "sites_fractional": [["Si", 0.9971, 0.5017, 0.5749], ["Si", 0.1706, 0.8388, 0.5739], ["Si", 0.004, 0.0077, 0.5739], ["Si", 0.1648, 0.3304, 0.5743], ["Si", 0.3303, 0.667, 0.5751], ["Si", 0.339, 0.1745, 0.572], ["Si", 0.5066, 0.5088, 0.5747], ["Si", 0.668, 0.8444, 0.5742], ["Si", 0.4914, 0.9992, 0.5732], ["Si", 0.6605, 0.3331, 0.5741], ["Si", 0.8281, 0.6687, 0.5743], ["Si", 0.8295, 0.1648, 0.5743], ["C", 0.1647, 0.6679, 0.5615], ["C", 0.3316, 0.0041, 0.5593], ["C", 0.1696, 0.1695, 0.5599], ["C", 0.3331, 0.5006, 0.5628], ["C", 0.4968, 0.8343, 0.5613], ["C", 0.5022, 0.3416, 0.5598], ["C", 0.6668, 0.6757, 0.5608], ["C", 0.8358, 0.0038, 0.5604], ["C", 0.663, 0.1663, 0.5615], ["C", 0.8299, 0.5008, 0.5619], ["C", 0.9996, 0.8353, 0.5628], ["C", 0.9979, 0.334, 0.5622], ["Si", 0.1663, 0.6667, 0.5217], ["Si", 0.333, 0.0005, 0.5206], ["Si", 0.1672, 0.1671, 0.5209], ["Si", 0.3334, 0.5, 0.5221], ["Si", 0.4992, 0.8331, 0.5216], ["Si", 0.5006, 0.3352, 0.5209], ["Si", 0.6666, 0.6685, 0.5214], ["Si", 0.8338, 0.0005, 0.5212], ["Si", 0.6659, 0.1665, 0.5216], ["Si", 0.8325, 0.4999, 0.5218], ["Si", 0.9998, 0.8336, 0.522], ["Si", 0.9994, 0.3333, 0.5219], ["C", 0.1667, 0.5, 0.5084], ["C", 0.3333, 0.8333, 0.5084], ["C", 0.1667, 1.0, 0.5084], ["C", 0.3333, 0.3333, 0.5084], ["C", 0.5, 0.6667, 0.5084], ["C", 0.5, 0.1667, 0.5084], ["C", 0.6667, 0.5, 0.5084], ["C", 0.8333, 0.8333, 0.5084], ["C", 0.6667, 1.0, 0.5084], ["C", 0.8333, 0.3333, 0.5084], ["C", 0.0, 0.6667, 0.5084], ["C", 0.0, 0.1667, 0.5084], ["Si", 0.1667, 0.5, 0.4687], ["Si", 0.3333, 0.8333, 0.4687], ["Si", 0.1667, 1.0, 0.4687], ["Si", 0.3333, 0.3333, 0.4687], ["Si", 0.5, 0.6667, 0.4687], ["Si", 0.5, 0.1667, 0.4687], ["Si", 0.6667, 0.5, 0.4687], ["Si", 0.8333, 0.8333, 0.4687], ["Si", 0.6667, 1.0, 0.4687], ["Si", 0.8333, 0.3333, 0.4687], ["Si", 0.0, 0.6667, 0.4687], ["Si", 0.0, 0.1667, 0.4687], ["C", 0.1667, 0.6667, 0.4555], ["C", 0.3333, 0.0, 0.4555], ["C", 0.1667, 0.1667, 0.4555], ["C", 0.3333, 0.5, 0.4555], ["C", 0.5, 0.8333, 0.4555], ["C", 0.5, 0.3333, 0.4555], ["C", 0.6667, 0.6667, 0.4555], ["C", 0.8333, 0.0, 0.4555], ["C", 0.6667, 0.1667, 0.4555], ["C", 0.8333, 0.5, 0.4555], ["C", 0.0, 0.8333, 0.4555], ["C", 0.0, 0.3333, 0.4555], ["Si", 0.1667, 0.6667, 0.4159], ["Si", 0.3333, 0.0, 0.4159], ["Si", 0.1667, 0.1667, 0.4159], ["Si", 0.3333, 0.5, 0.4159], ["Si", 0.5, 0.8333, 0.4159], ["Si", 0.5, 0.3333, 0.4159], ["Si", 0.6667, 0.6667, 0.4159], ["Si", 0.8333, 0.0, 0.4159], ["Si", 0.6667, 0.1667, 0.4159], ["Si", 0.8333, 0.5, 0.4159], ["Si", 0.0, 0.8333, 0.4159], ["Si", 0.0, 0.3333, 0.4159], ["C", 1.0, 0.5, 0.4029], ["C", 0.1667, 0.8333, 0.4029], ["C", 0.0, 0.0, 0.4029], ["C", 0.1667, 0.3333, 0.4029], ["C", 0.3333, 0.6667, 0.4029], ["C", 0.3333, 0.1667, 0.4029], ["C", 0.5, 0.5, 0.4029], ["C", 0.6667, 0.8333, 0.4029], ["C", 0.5, 1.0, 0.4029], ["C", 0.6667, 0.3333, 0.4029], ["C", 0.8333, 0.6667, 0.4029], ["C", 0.8333, 0.1667, 0.4029], ["Si", 1.0, 0.5, 0.3632], ["Si", 0.1667, 0.8333, 0.3632], ["Si", 0.0, 0.0, 0.3632], ["Si", 0.1667, 0.3333, 0.3632], ["Si", 0.3333, 0.6667, 0.3632], ["Si", 0.3333, 0.1667, 0.3632], ["Si", 0.5, 0.5, 0.3632], ["Si", 0.6667, 0.8333, 0.3632], ["Si", 0.5, 1.0, 0.3632], ["Si", 0.6667, 0.3333, 0.3632], ["Si", 0.8333, 0.6667, 0.3632], ["Si", 0.8333, 0.1667, 0.3632], ["C", 0.1667, 0.6667, 0.35], ["C", 0.3333, 0.0, 0.35], ["C", 0.1667, 0.1667, 0.35], ["C", 0.3333, 0.5, 0.35], ["C", 0.5, 0.8333, 0.35], ["C", 0.5, 0.3333, 0.35], ["C", 0.6667, 0.6667, 0.35], ["C", 0.8333, 0.0, 0.35], ["C", 0.6667, 0.1667, 0.35], ["C", 0.8333, 0.5, 0.35], ["C", 0.0, 0.8333, 0.35], ["C", 0.0, 0.3333, 0.35], ["H", 0.1667, 0.6667, 0.3275], ["H", 0.3333, 0.0, 0.3275], ["H", 0.1667, 0.1667, 0.3275], ["H", 0.3333, 0.5, 0.3275], ["H", 0.5, 0.8333, 0.3275], ["H", 0.5, 0.3333, 0.3275], ["H", 0.6667, 0.6667, 0.3275], ["H", 0.8333, 0.0, 0.3275], ["H", 0.6667, 0.1667, 0.3275], ["H", 0.8333, 0.5, 0.3275], ["H", 0.0, 0.8333, 0.3275], ["H", 0.0, 0.3333, 0.3275], ["Si", 0.9987, 0.4929, 0.9995], ["Si", 0.1616, 0.8344, 0.0005], ["Si", 0.0014, 0.9965, 0.0002], ["Si", 0.1747, 0.3357, 0.0013], ["Si", 0.3308, 0.6686, 0.9994], ["Si", 0.3375, 0.1648, 0.0002], ["Si", 0.4955, 0.5003, 0.0011], ["Si", 0.6644, 0.8336, 0.9982], ["Si", 0.4974, 0.0044, 0.9995], ["Si", 0.6695, 0.3393, 0.0002], ["Si", 0.8297, 0.6596, 0.0003], ["Si", 0.839, 0.1717, 0.9993], ["C", 0.163, 0.6662, 0.0118], ["C", 0.331, 0.9979, 0.014], ["C", 0.1692, 0.165, 0.0127], ["C", 0.3338, 0.505, 0.0144], ["C", 0.4994, 0.8364, 0.0117], ["C", 0.5002, 0.3344, 0.0132], ["C", 0.6653, 0.667, 0.0123], ["C", 0.8336, 0.0003, 0.0113], ["C", 0.6686, 0.1694, 0.0119], ["C", 0.8361, 0.4988, 0.0139], ["C", 0.9944, 0.8288, 0.0138], ["C", 0.0051, 0.3327, 0.0137], ["Si", 0.1657, 0.6664, 0.0523], ["Si", 0.3329, 0.9996, 0.0531], ["Si", 0.1672, 0.1662, 0.0527], ["Si", 0.3333, 0.5013, 0.0533], ["Si", 0.4999, 0.8339, 0.0521], ["Si", 0.5, 0.3334, 0.0528], ["Si", 0.6665, 0.6671, 0.0524], ["Si", 0.8332, 0.9999, 0.0521], ["Si", 0.6671, 0.1673, 0.0523], ["Si", 0.8342, 0.4998, 0.053], ["Si", 0.9988, 0.8322, 0.053], ["Si", 0.0009, 0.3333, 0.053], ["C", 0.1667, 0.5, 0.0658], ["C", 0.3333, 0.8333, 0.0658], ["C", 0.1667, 1.0, 0.0658], ["C", 0.3333, 0.3333, 0.0658], ["C", 0.5, 0.6667, 0.0658], ["C", 0.5, 0.1667, 0.0658], ["C", 0.6667, 0.5, 0.0658], ["C", 0.8333, 0.8333, 0.0658], ["C", 0.6667, 1.0, 0.0658], ["C", 0.8333, 0.3333, 0.0658], ["C", 0.0, 0.6667, 0.0658], ["C", 0.0, 0.1667, 0.0658], ["Si", 0.1667, 0.5, 0.1055], ["Si", 0.3333, 0.8333, 0.1055], ["Si", 0.1667, 1.0, 0.1055], ["Si", 0.3333, 0.3333, 0.1055], ["Si", 0.5, 0.6667, 0.1055], ["Si", 0.5, 0.1667, 0.1055], ["Si", 0.6667, 0.5, 0.1055], ["Si", 0.8333, 0.8333, 0.1055], ["Si", 0.6667, 1.0, 0.1055], ["Si", 0.8333, 0.3333, 0.1055], ["Si", 0.0, 0.6667, 0.1055], ["Si", 0.0, 0.1667, 0.1055], ["C", 0.1667, 0.6667, 0.1187], ["C", 0.3333, 0.0, 0.1187], ["C", 0.1667, 0.1667, 0.1187], ["C", 0.3333, 0.5, 0.1187], ["C", 0.5, 0.8333, 0.1187], ["C", 0.5, 0.3333, 0.1187], ["C", 0.6667, 0.6667, 0.1187], ["C", 0.8333, 0.0, 0.1187], ["C", 0.6667, 0.1667, 0.1187], ["C", 0.8333, 0.5, 0.1187], ["C", 0.0, 0.8333, 0.1187], ["C", 0.0, 0.3333, 0.1187], ["Si", 0.1667, 0.6667, 0.1583], ["Si", 0.3333, 0.0, 0.1583], ["Si", 0.1667, 0.1667, 0.1583], ["Si", 0.3333, 0.5, 0.1583], ["Si", 0.5, 0.8333, 0.1583], ["Si", 0.5, 0.3333, 0.1583], ["Si", 0.6667, 0.6667, 0.1583], ["Si", 0.8333, 0.0, 0.1583], ["Si", 0.6667, 0.1667, 0.1583], ["Si", 0.8333, 0.5, 0.1583], ["Si", 0.0, 0.8333, 0.1583], ["Si", 0.0, 0.3333, 0.1583], ["C", 1.0, 0.5, 0.1714], ["C", 0.1667, 0.8333, 0.1714], ["C", 0.0, 0.0, 0.1714], ["C", 0.1667, 0.3333, 0.1714], ["C", 0.3333, 0.6667, 0.1714], ["C", 0.3333, 0.1667, 0.1714], ["C", 0.5, 0.5, 0.1714], ["C", 0.6667, 0.8333, 0.1714], ["C", 0.5, 1.0, 0.1714], ["C", 0.6667, 0.3333, 0.1714], ["C", 0.8333, 0.6667, 0.1714], ["C", 0.8333, 0.1667, 0.1714], ["Si", 1.0, 0.5, 0.211], ["Si", 0.1667, 0.8333, 0.211], ["Si", 0.0, 0.0, 0.211], ["Si", 0.1667, 0.3333, 0.211], ["Si", 0.3333, 0.6667, 0.211], ["Si", 0.3333, 0.1667, 0.211], ["Si", 0.5, 0.5, 0.211], ["Si", 0.6667, 0.8333, 0.211], ["Si", 0.5, 1.0, 0.211], ["Si", 0.6667, 0.3333, 0.211], ["Si", 0.8333, 0.6667, 0.211], ["Si", 0.8333, 0.1667, 0.211], ["C", 0.1667, 0.6667, 0.2242], ["C", 0.3333, 0.0, 0.2242], ["C", 0.1667, 0.1667, 0.2242], ["C", 0.3333, 0.5, 0.2242], ["C", 0.5, 0.8333, 0.2242], ["C", 0.5, 0.3333, 0.2242], ["C", 0.6667, 0.6667, 0.2242], ["C", 0.8333, 0.0, 0.2242], ["C", 0.6667, 0.1667, 0.2242], ["C", 0.8333, 0.5, 0.2242], ["C", 0.0, 0.8333, 0.2242], ["C", 0.0, 0.3333, 0.2242], ["H", 0.1667, 0.6667, 0.2467], ["H", 0.3333, 0.0, 0.2467], ["H", 0.1667, 0.1667, 0.2467], ["H", 0.3333, 0.5, 0.2467], ["H", 0.5, 0.8333, 0.2467], ["H", 0.5, 0.3333, 0.2467], ["H", 0.6667, 0.6667, 0.2467], ["H", 0.8333, 0.0, 0.2467], ["H", 0.6667, 0.1667, 0.2467], ["H", 0.8333, 0.5, 0.2467], ["H", 0.0, 0.8333, 0.2467], ["H", 0.0, 0.3333, 0.2467], ["O", 0.471, 0.5182, 0.7538], ["B", 0.1997, 0.0344, 0.745], ["O", 0.724, 0.492, 0.9239], ["O", 0.8511, 0.1107, 0.6815], ["O", 0.4358, 0.3486, 0.7016], ["O", 0.6011, 0.9349, 0.8369], ["O", 0.6918, 0.6173, 0.8859], ["B", 0.3721, 0.2032, 0.7088], ["O", 0.1928, 0.9108, 0.7354], ["B", 0.0951, 0.0566, 0.7926], ["O", 0.2764, 0.8404, 0.8841], ["O", 0.0175, 0.9826, 0.9662], ["O", 0.9066, 0.5095, 0.6543], ["O", 0.3464, 0.0992, 0.6893], ["O", 0.9869, 0.4595, 0.9654], ["B", 0.7065, 0.0733, 0.8282], ["O", 0.5858, 0.2403, 0.7242], ["O", 0.8125, 0.2539, 0.7266], ["O", 0.0994, 0.9383, 0.9242], ["O", 0.8422, 0.4262, 0.8687], ["B", 0.6606, 0.8873, 0.8565], ["O", 0.7238, 0.1903, 0.8438], ["O", 0.3428, 0.083, 0.8757], ["B", 0.7149, 0.0084, 0.6218], ["O", 0.153, 0.6002, 0.6464], ["O", 0.4151, 0.5548, 0.6949], ["B", 0.0885, 0.9219, 0.9526], ["O", 0.6889, 0.7814, 0.9175], ["O", 0.814, 0.6302, 0.966], ["O", 0.3764, 0.2681, 0.9066], ["O", 0.8015, 0.8727, 0.6745], ["O", 0.5624, 0.7664, 0.7458], ["O", 0.1659, 0.0296, 0.8138], ["O", 0.8054, 0.9826, 0.861], ["O", 0.573, 0.1641, 0.7713], ["B", 0.5798, 0.8985, 0.7519], ["O", 0.1381, 0.1653, 0.6485], ["B", 0.1303, 0.1871, 0.6764], ["B", 0.3411, 0.7118, 0.9381], ["O", 0.1469, 0.2485, 0.9005], ["B", 0.8868, 0.5876, 0.6746], ["O", 0.4857, 0.2301, 0.6492], ["O", 0.3266, 0.6642, 0.6089], ["O", 0.3446, 0.0014, 0.7902], ["B", 0.9518, 0.3298, 0.9519], ["B", 0.3717, 0.646, 0.684], ["O", 0.9188, 0.1874, 0.7634], ["O", 0.1508, 0.8523, 0.9662], ["B", 0.3898, 0.1029, 0.6625], ["O", 0.3376, 0.4469, 0.9253], ["B", 0.7411, 0.4979, 0.952], ["O", 0.3547, 0.1556, 0.9657], ["B", 0.7809, 0.6054, 0.9055], ["O", 0.3639, 0.1882, 0.6062], ["B", 0.2855, 0.3203, 0.9099], ["O", 0.6544, 0.1515, 0.6858], ["B", 0.9912, 0.4708, 0.8694], ["O", 0.3125, 0.707, 0.7005], ["B", 0.672, 0.6147, 0.6224], ["O", 0.8025, 0.6625, 0.6083], ["B", 0.3754, 0.1414, 0.9018], ["O", 0.9861, 0.3507, 0.8557], ["O", 0.1048, 0.5928, 0.878], ["O", 0.8644, 0.1984, 0.9653], ["O", 0.3069, 0.601, 0.7453], ["O", 0.8084, 0.1385, 0.6084], ["O", 0.5396, 0.5295, 0.6089], ["B", 0.8997, 0.1252, 0.7893], ["O", 0.2874, 0.925, 0.8373], ["B", 0.9906, 0.8565, 0.9058], ["B", 0.7238, 0.0933, 0.6713], ["O", 0.3179, 0.6614, 0.9655], ["O", 0.5888, 0.3879, 0.7622], ["O", 0.9859, 0.4962, 0.6087], ["B", 0.8378, 0.3078, 0.8545], ["B", 0.0916, 0.7676, 0.7343], ["O", 0.4846, 0.0229, 0.9655], ["B", 0.8914, 0.0044, 0.8837], ["O", 0.6595, 0.8333, 0.9641], ["O", 0.5887, 0.7594, 0.8707], ["B", 0.3543, 0.4085, 0.6944], ["O", 0.208, 0.3487, 0.9673], ["B", 0.5833, 0.2667, 0.7529], ["O", 0.4792, 0.787, 0.9283], ["B", 0.6521, 0.7177, 0.891], ["B", 0.0163, 0.5389, 0.6361], ["B", 0.8284, 0.6129, 0.7225], ["O", 0.2102, 0.3216, 0.6877], ["O", 0.0235, 0.0387, 0.6078], ["O", 0.0358, 0.0662, 0.6916], ["B", 0.4948, 0.2466, 0.621], ["O", 0.4201, 0.0839, 0.9229], ["B", 0.1061, 0.1698, 0.6215], ["B", 0.2039, 0.7039, 0.8942], ["O", 0.4749, 0.9082, 0.7669], ["B", 0.4216, 0.0907, 0.9511], ["O", 0.9088, 0.7251, 0.6692], ["O", 0.4714, 0.494, 0.9669], ["O", 0.0059, 0.3319, 0.926], ["B", 0.2685, 0.9885, 0.8139], ["O", 0.6968, 0.5894, 0.7312], ["O", 0.9241, 0.7092, 0.9084], ["O", 0.9536, 0.92, 0.8853], ["B", 0.8106, 0.1536, 0.7445], ["O", 0.1991, 0.8559, 0.6079], ["O", 0.6724, 0.8772, 0.6084], ["B", 0.7992, 0.7524, 0.6642], ["O", 0.6645, 0.0141, 0.6475], ["O", 0.4612, 0.9895, 0.6074], ["O", 0.1087, 0.0345, 0.7651], ["B", 0.8952, 0.0102, 0.6829], ["B", 0.4657, 0.0242, 0.7763], ["O", 0.8983, 0.1032, 0.903], ["O", 0.7744, 0.0911, 0.8035], ["O", 0.1331, 0.6663, 0.734], ["B", 0.6876, 0.2165, 0.7117], ["B", 0.0179, 0.2297, 0.9104], ["O", 0.8383, 0.5318, 0.7006], ["B", 0.3006, 0.9473, 0.8654], ["O", 0.678, 0.3668, 0.9661], ["O", 0.2261, 0.6747, 0.9212], ["O", 0.3268, 0.9729, 0.6486], ["B", 0.4465, 0.6289, 0.7478], ["O", 0.6768, 0.6554, 0.6493], ["O", 0.9473, 0.7253, 0.7343], ["O", 0.3035, 0.1652, 0.7344], ["O", 0.3945, 0.6764, 0.6559], ["B", 0.3392, 0.4315, 0.9535], ["B", 0.5859, 0.4998, 0.7482], ["B", 0.2898, 0.646, 0.6367], ["O", 0.9972, 0.0957, 0.8014], ["O", 0.1545, 0.3019, 0.6084], ["B", 0.33, 0.9413, 0.6213], ["B", 0.2541, 0.6612, 0.727], ["O", 0.6281, 0.3167, 0.608], ["B", 0.6071, 0.8012, 0.9372], ["O", 0.7013, 0.013, 0.7415]]}, "structure_after_r2scan": {"lattice_angstrom": [[9.228, 5.328, 0.0], [-9.228, 5.328, 0.0], [0.0, 0.0, 47.725]], "sites_fractional": [["Si", 0.9968, 0.4981, 0.575], ["Si", 0.1704, 0.8344, 0.574], ["Si", 0.005, 0.0068, 0.5748], ["Si", 0.1646, 0.3292, 0.5735], ["Si", 0.331, 0.663, 0.5753], ["Si", 0.3387, 0.1701, 0.5728], ["Si", 0.5048, 0.5032, 0.5739], ["Si", 0.6682, 0.8396, 0.5738], ["Si", 0.4924, 0.9952, 0.5728], ["Si", 0.6597, 0.3287, 0.5744], ["Si", 0.8275, 0.6654, 0.5745], ["Si", 0.8291, 0.1615, 0.574], ["C", 0.1649, 0.6644, 0.5616], ["C", 0.3314, 0.0008, 0.5595], ["C", 0.1702, 0.1671, 0.5602], ["C", 0.3331, 0.4982, 0.5622], ["C", 0.4969, 0.8305, 0.5612], ["C", 0.5012, 0.3366, 0.5599], ["C", 0.6665, 0.6718, 0.5606], ["C", 0.8367, 0.001, 0.5604], ["C", 0.6632, 0.1637, 0.5614], ["C", 0.8296, 0.4979, 0.5622], ["C", 0.9997, 0.8336, 0.5635], ["C", 0.997, 0.3314, 0.5618], ["Si", 0.1664, 0.6661, 0.5218], ["Si", 0.3329, 0.0002, 0.5208], ["Si", 0.1674, 0.1665, 0.5212], ["Si", 0.3335, 0.4997, 0.5219], ["Si", 0.4991, 0.8323, 0.5216], ["Si", 0.5002, 0.3341, 0.521], ["Si", 0.6666, 0.6679, 0.5214], ["Si", 0.8343, 0.0001, 0.5213], ["Si", 0.6659, 0.1662, 0.5216], ["Si", 0.8322, 0.4992, 0.522], ["Si", 0.9998, 0.8335, 0.5223], ["Si", 0.9991, 0.3327, 0.5218], ["C", 0.1667, 0.5, 0.5084], ["C", 0.3333, 0.8333, 0.5084], ["C", 0.1667, 1.0, 0.5084], ["C", 0.3333, 0.3333, 0.5084], ["C", 0.5, 0.6667, 0.5084], ["C", 0.5, 0.1667, 0.5084], ["C", 0.6667, 0.5, 0.5084], ["C", 0.8333, 0.8333, 0.5084], ["C", 0.6667, 1.0, 0.5084], ["C", 0.8333, 0.3333, 0.5084], ["C", 0.0, 0.6667, 0.5084], ["C", 0.0, 0.1667, 0.5084], ["Si", 0.1667, 0.5, 0.4687], ["Si", 0.3333, 0.8333, 0.4687], ["Si", 0.1667, 1.0, 0.4687], ["Si", 0.3333, 0.3333, 0.4687], ["Si", 0.5, 0.6667, 0.4687], ["Si", 0.5, 0.1667, 0.4687], ["Si", 0.6667, 0.5, 0.4687], ["Si", 0.8333, 0.8333, 0.4687], ["Si", 0.6667, 1.0, 0.4687], ["Si", 0.8333, 0.3333, 0.4687], ["Si", 0.0, 0.6667, 0.4687], ["Si", 0.0, 0.1667, 0.4687], ["C", 0.1667, 0.6667, 0.4555], ["C", 0.3333, 0.0, 0.4555], ["C", 0.1667, 0.1667, 0.4555], ["C", 0.3333, 0.5, 0.4555], ["C", 0.5, 0.8333, 0.4555], ["C", 0.5, 0.3333, 0.4555], ["C", 0.6667, 0.6667, 0.4555], ["C", 0.8333, 0.0, 0.4555], ["C", 0.6667, 0.1667, 0.4555], ["C", 0.8333, 0.5, 0.4555], ["C", 0.0, 0.8333, 0.4555], ["C", 0.0, 0.3333, 0.4555], ["Si", 0.1667, 0.6667, 0.4159], ["Si", 0.3333, 0.0, 0.4159], ["Si", 0.1667, 0.1667, 0.4159], ["Si", 0.3333, 0.5, 0.4159], ["Si", 0.5, 0.8333, 0.4159], ["Si", 0.5, 0.3333, 0.4159], ["Si", 0.6667, 0.6667, 0.4159], ["Si", 0.8333, 0.0, 0.4159], ["Si", 0.6667, 0.1667, 0.4159], ["Si", 0.8333, 0.5, 0.4159], ["Si", 0.0, 0.8333, 0.4159], ["Si", 0.0, 0.3333, 0.4159], ["C", 1.0, 0.5, 0.4029], ["C", 0.1667, 0.8333, 0.4029], ["C", 0.0, 0.0, 0.4029], ["C", 0.1667, 0.3333, 0.4029], ["C", 0.3333, 0.6667, 0.4029], ["C", 0.3333, 0.1667, 0.4029], ["C", 0.5, 0.5, 0.4029], ["C", 0.6667, 0.8333, 0.4029], ["C", 0.5, 1.0, 0.4029], ["C", 0.6667, 0.3333, 0.4029], ["C", 0.8333, 0.6667, 0.4029], ["C", 0.8333, 0.1667, 0.4029], ["Si", 1.0, 0.5, 0.3632], ["Si", 0.1667, 0.8333, 0.3632], ["Si", 0.0, 0.0, 0.3632], ["Si", 0.1667, 0.3333, 0.3632], ["Si", 0.3333, 0.6667, 0.3632], ["Si", 0.3333, 0.1667, 0.3632], ["Si", 0.5, 0.5, 0.3632], ["Si", 0.6667, 0.8333, 0.3632], ["Si", 0.5, 1.0, 0.3632], ["Si", 0.6667, 0.3333, 0.3632], ["Si", 0.8333, 0.6667, 0.3632], ["Si", 0.8333, 0.1667, 0.3632], ["C", 0.1667, 0.6667, 0.35], ["C", 0.3333, 0.0, 0.35], ["C", 0.1667, 0.1667, 0.35], ["C", 0.3333, 0.5, 0.35], ["C", 0.5, 0.8333, 0.35], ["C", 0.5, 0.3333, 0.35], ["C", 0.6667, 0.6667, 0.35], ["C", 0.8333, 0.0, 0.35], ["C", 0.6667, 0.1667, 0.35], ["C", 0.8333, 0.5, 0.35], ["C", 0.0, 0.8333, 0.35], ["C", 0.0, 0.3333, 0.35], ["H", 0.1667, 0.6667, 0.3275], ["H", 0.3333, 0.0, 0.3275], ["H", 0.1667, 0.1667, 0.3275], ["H", 0.3333, 0.5, 0.3275], ["H", 0.5, 0.8333, 0.3275], ["H", 0.5, 0.3333, 0.3275], ["H", 0.6667, 0.6667, 0.3275], ["H", 0.8333, 0.0, 0.3275], ["H", 0.6667, 0.1667, 0.3275], ["H", 0.8333, 0.5, 0.3275], ["H", 0.0, 0.8333, 0.3275], ["H", 0.0, 0.3333, 0.3275], ["Si", 0.9992, 0.4946, 0.0001], ["Si", 0.1634, 0.8346, 0.0007], ["Si", 0.0025, 0.9965, 1.0], ["Si", 0.1759, 0.3354, 0.0011], ["Si", 0.3319, 0.6674, 0.9999], ["Si", 0.3377, 0.1649, 0.0005], ["Si", 0.497, 0.5002, 0.0016], ["Si", 0.6654, 0.8335, 0.9978], ["Si", 0.4985, 0.0046, 0.9997], ["Si", 0.6697, 0.3386, 0.0007], ["Si", 0.8298, 0.6594, 0.0003], ["Si", 0.8396, 0.1726, 0.9994], ["C", 0.1646, 0.6667, 0.0121], ["C", 0.3319, 0.9981, 0.0142], ["C", 0.1692, 0.1648, 0.0128], ["C", 0.3345, 0.5042, 0.0146], ["C", 0.5005, 0.8363, 0.0116], ["C", 0.5007, 0.3341, 0.0136], ["C", 0.6662, 0.6678, 0.0124], ["C", 0.8344, 0.0006, 0.0109], ["C", 0.6693, 0.1692, 0.0122], ["C", 0.8362, 0.499, 0.0143], ["C", 0.9952, 0.8285, 0.0137], ["C", 0.0064, 0.3334, 0.0137], ["Si", 0.1659, 0.6665, 0.0524], ["Si", 0.3329, 0.9995, 0.0531], ["Si", 0.1671, 0.1661, 0.0526], ["Si", 0.3333, 0.501, 0.0533], ["Si", 0.5001, 0.8339, 0.052], ["Si", 0.4999, 0.3332, 0.0529], ["Si", 0.6666, 0.6673, 0.0524], ["Si", 0.8333, 0.9999, 0.0518], ["Si", 0.6672, 0.1672, 0.0523], ["Si", 0.8341, 0.4999, 0.0531], ["Si", 0.9987, 0.8319, 0.0529], ["Si", 0.0013, 0.3333, 0.0529], ["C", 0.1667, 0.5, 0.0658], ["C", 0.3333, 0.8333, 0.0658], ["C", 0.1667, 1.0, 0.0658], ["C", 0.3333, 0.3333, 0.0658], ["C", 0.5, 0.6667, 0.0658], ["C", 0.5, 0.1667, 0.0658], ["C", 0.6667, 0.5, 0.0658], ["C", 0.8333, 0.8333, 0.0658], ["C", 0.6667, 1.0, 0.0658], ["C", 0.8333, 0.3333, 0.0658], ["C", 0.0, 0.6667, 0.0658], ["C", 0.0, 0.1667, 0.0658], ["Si", 0.1667, 0.5, 0.1055], ["Si", 0.3333, 0.8333, 0.1055], ["Si", 0.1667, 1.0, 0.1055], ["Si", 0.3333, 0.3333, 0.1055], ["Si", 0.5, 0.6667, 0.1055], ["Si", 0.5, 0.1667, 0.1055], ["Si", 0.6667, 0.5, 0.1055], ["Si", 0.8333, 0.8333, 0.1055], ["Si", 0.6667, 1.0, 0.1055], ["Si", 0.8333, 0.3333, 0.1055], ["Si", 0.0, 0.6667, 0.1055], ["Si", 0.0, 0.1667, 0.1055], ["C", 0.1667, 0.6667, 0.1187], ["C", 0.3333, 0.0, 0.1187], ["C", 0.1667, 0.1667, 0.1187], ["C", 0.3333, 0.5, 0.1187], ["C", 0.5, 0.8333, 0.1187], ["C", 0.5, 0.3333, 0.1187], ["C", 0.6667, 0.6667, 0.1187], ["C", 0.8333, 0.0, 0.1187], ["C", 0.6667, 0.1667, 0.1187], ["C", 0.8333, 0.5, 0.1187], ["C", 0.0, 0.8333, 0.1187], ["C", 0.0, 0.3333, 0.1187], ["Si", 0.1667, 0.6667, 0.1583], ["Si", 0.3333, 0.0, 0.1583], ["Si", 0.1667, 0.1667, 0.1583], ["Si", 0.3333, 0.5, 0.1583], ["Si", 0.5, 0.8333, 0.1583], ["Si", 0.5, 0.3333, 0.1583], ["Si", 0.6667, 0.6667, 0.1583], ["Si", 0.8333, 0.0, 0.1583], ["Si", 0.6667, 0.1667, 0.1583], ["Si", 0.8333, 0.5, 0.1583], ["Si", 0.0, 0.8333, 0.1583], ["Si", 0.0, 0.3333, 0.1583], ["C", 1.0, 0.5, 0.1714], ["C", 0.1667, 0.8333, 0.1714], ["C", 0.0, 0.0, 0.1714], ["C", 0.1667, 0.3333, 0.1714], ["C", 0.3333, 0.6667, 0.1714], ["C", 0.3333, 0.1667, 0.1714], ["C", 0.5, 0.5, 0.1714], ["C", 0.6667, 0.8333, 0.1714], ["C", 0.5, 1.0, 0.1714], ["C", 0.6667, 0.3333, 0.1714], ["C", 0.8333, 0.6667, 0.1714], ["C", 0.8333, 0.1667, 0.1714], ["Si", 1.0, 0.5, 0.211], ["Si", 0.1667, 0.8333, 0.211], ["Si", 0.0, 0.0, 0.211], ["Si", 0.1667, 0.3333, 0.211], ["Si", 0.3333, 0.6667, 0.211], ["Si", 0.3333, 0.1667, 0.211], ["Si", 0.5, 0.5, 0.211], ["Si", 0.6667, 0.8333, 0.211], ["Si", 0.5, 1.0, 0.211], ["Si", 0.6667, 0.3333, 0.211], ["Si", 0.8333, 0.6667, 0.211], ["Si", 0.8333, 0.1667, 0.211], ["C", 0.1667, 0.6667, 0.2242], ["C", 0.3333, 0.0, 0.2242], ["C", 0.1667, 0.1667, 0.2242], ["C", 0.3333, 0.5, 0.2242], ["C", 0.5, 0.8333, 0.2242], ["C", 0.5, 0.3333, 0.2242], ["C", 0.6667, 0.6667, 0.2242], ["C", 0.8333, 0.0, 0.2242], ["C", 0.6667, 0.1667, 0.2242], ["C", 0.8333, 0.5, 0.2242], ["C", 0.0, 0.8333, 0.2242], ["C", 0.0, 0.3333, 0.2242], ["H", 0.1667, 0.6667, 0.2467], ["H", 0.3333, 0.0, 0.2467], ["H", 0.1667, 0.1667, 0.2467], ["H", 0.3333, 0.5, 0.2467], ["H", 0.5, 0.8333, 0.2467], ["H", 0.5, 0.3333, 0.2467], ["H", 0.6667, 0.6667, 0.2467], ["H", 0.8333, 0.0, 0.2467], ["H", 0.6667, 0.1667, 0.2467], ["H", 0.8333, 0.5, 0.2467], ["H", 0.0, 0.8333, 0.2467], ["H", 0.0, 0.3333, 0.2467], ["O", 0.5174, 0.4508, 0.761], ["B", 0.2475, 0.9573, 0.7484], ["O", 0.7249, 0.4882, 0.9242], ["O", 0.8743, 0.0586, 0.6793], ["O", 0.4693, 0.2887, 0.7081], ["O", 0.6937, 0.9629, 0.8291], ["O", 0.6958, 0.6194, 0.8869], ["B", 0.4137, 0.1417, 0.7132], ["O", 0.2367, 0.8337, 0.7376], ["B", 0.1512, 0.999, 0.7946], ["O", 0.3042, 0.8519, 0.8898], ["O", 0.0218, 0.9825, 0.9662], ["O", 0.908, 0.4791, 0.6553], ["O", 0.4011, 0.0506, 0.692], ["O", 0.9857, 0.4643, 0.966], ["B", 0.7939, 0.1067, 0.8225], ["O", 0.6486, 0.198, 0.732], ["O", 0.865, 0.1881, 0.7297], ["O", 0.1051, 0.9372, 0.9243], ["O", 0.8678, 0.4477, 0.8609], ["B", 0.7152, 0.9211, 0.8549], ["O", 0.7801, 0.2159, 0.8351], ["O", 0.3834, 0.0902, 0.8753], ["B", 0.7214, 0.0005, 0.6214], ["O", 0.1536, 0.5647, 0.6465], ["O", 0.4119, 0.4548, 0.688], ["B", 0.094, 0.9227, 0.9527], ["O", 0.6941, 0.7941, 0.9158], ["O", 0.8124, 0.6272, 0.9662], ["O", 0.3766, 0.2686, 0.9028], ["O", 0.7888, 0.8132, 0.6694], ["O", 0.6023, 0.6926, 0.7467], ["O", 0.2295, 0.9859, 0.8161], ["O", 0.8263, 0.0295, 0.87], ["O", 0.6217, 0.089, 0.7768], ["B", 0.619, 0.8243, 0.7529], ["O", 0.1566, 0.1983, 0.6485], ["B", 0.1425, 0.1277, 0.6731], ["B", 0.3421, 0.7032, 0.9388], ["O", 0.1527, 0.2641, 0.8997], ["B", 0.8883, 0.5313, 0.6799], ["O", 0.4887, 0.1943, 0.6496], ["O", 0.33, 0.6575, 0.6093], ["O", 0.3879, 0.9215, 0.7933], ["B", 0.953, 0.3359, 0.9527], ["B", 0.3663, 0.5488, 0.6807], ["O", 0.9607, 0.0801, 0.7603], ["O", 0.155, 0.8524, 0.9664], ["B", 0.4131, 0.0642, 0.6637], ["O", 0.3491, 0.4466, 0.9256], ["B", 0.7408, 0.4946, 0.9524], ["O", 0.3555, 0.157, 0.966], ["B", 0.7821, 0.6044, 0.9064], ["O", 0.3634, 0.1781, 0.6073], ["B", 0.2917, 0.3254, 0.9086], ["O", 0.7075, 0.1367, 0.6893], ["B", 0.0139, 0.4938, 0.867], ["O", 0.3131, 0.6033, 0.7004], ["B", 0.6648, 0.5831, 0.622], ["O", 0.798, 0.6539, 0.6084], ["B", 0.3954, 0.1523, 0.9009], ["O", 0.0228, 0.3756, 0.8564], ["O", 0.1155, 0.6202, 0.8771], ["O", 0.8648, 0.2035, 0.9655], ["O", 0.3513, 0.515, 0.7442], ["O", 0.8076, 0.1323, 0.6081], ["O", 0.5343, 0.5146, 0.6079], ["B", 0.9738, 0.0876, 0.7886], ["O", 0.3725, 0.9186, 0.8424], ["B", 0.9924, 0.8536, 0.9068], ["B", 0.7547, 0.0671, 0.6722], ["O", 0.3201, 0.6553, 0.966], ["O", 0.6245, 0.3123, 0.7723], ["O", 0.9858, 0.4897, 0.6087], ["B", 0.8783, 0.3321, 0.8491], ["B", 0.1364, 0.6901, 0.7398], ["O", 0.4873, 0.026, 0.9658], ["B", 0.9034, 0.0145, 0.891], ["O", 0.6634, 0.8325, 0.9636], ["O", 0.6371, 0.7847, 0.8658], ["B", 0.3716, 0.3195, 0.6964], ["O", 0.2124, 0.3471, 0.9672], ["B", 0.6322, 0.2009, 0.7608], ["O", 0.4789, 0.7816, 0.9286], ["B", 0.672, 0.7327, 0.8891], ["B", 0.017, 0.5135, 0.6366], ["B", 0.8726, 0.5406, 0.7297], ["O", 0.2317, 0.2022, 0.6945], ["O", 0.0289, 0.0434, 0.609], ["O", 0.0426, 0.9829, 0.6763], ["B", 0.4938, 0.2266, 0.6218], ["O", 0.4387, 0.1034, 0.9236], ["B", 0.1118, 0.1781, 0.6216], ["B", 0.2173, 0.7099, 0.8958], ["O", 0.5228, 0.833, 0.7708], ["B", 0.4286, 0.0983, 0.9517], ["O", 0.871, 0.6512, 0.6802], ["O", 0.4757, 0.4939, 0.9674], ["O", 0.0143, 0.3431, 0.9273], ["B", 0.3325, 0.9458, 0.8171], ["O", 0.7412, 0.5073, 0.7398], ["O", 0.9256, 0.7068, 0.9098], ["O", 0.9473, 0.9152, 0.8871], ["B", 0.8517, 0.0716, 0.7439], ["O", 0.2007, 0.8469, 0.6079], ["O", 0.6754, 0.8694, 0.608], ["B", 0.779, 0.6813, 0.6663], ["O", 0.6814, 0.0044, 0.6482], ["O", 0.4644, 0.9807, 0.607], ["O", 0.1544, 0.9548, 0.7682], ["B", 0.9013, 0.947, 0.675], ["B", 0.5129, 0.9481, 0.7806], ["O", 0.9232, 0.0969, 0.9143], ["O", 0.8994, 0.1396, 0.8036], ["O", 0.1803, 0.5906, 0.7405], ["B", 0.7435, 0.1755, 0.7167], ["B", 0.0304, 0.2376, 0.9142], ["O", 0.8855, 0.4735, 0.7054], ["B", 0.3515, 0.9525, 0.869], ["O", 0.6774, 0.3639, 0.9665], ["O", 0.2259, 0.6608, 0.9218], ["O", 0.3349, 0.9372, 0.6492], ["B", 0.4905, 0.5539, 0.7505], ["O", 0.667, 0.5805, 0.6502], ["O", 0.9924, 0.6458, 0.7426], ["O", 0.3552, 0.0897, 0.7391], ["O", 0.3834, 0.5948, 0.6534], ["B", 0.3447, 0.4299, 0.9537], ["B", 0.6294, 0.4258, 0.7572], ["B", 0.2879, 0.6044, 0.6361], ["O", 0.0619, 0.0509, 0.8026], ["O", 0.1549, 0.3062, 0.6075], ["B", 0.3327, 0.921, 0.6211], ["B", 0.285, 0.5721, 0.7285], ["O", 0.6261, 0.3061, 0.6085], ["B", 0.6109, 0.8029, 0.9367], ["O", 0.728, 0.9416, 0.74]]}, "definitions": "The barrier for holes is the channel's valence edge less the insulator's, and that for electrons is the insulator's conduction edge less the channel's. By our own rule, the glass's valence edge passes over one filled level for every 20 anions, which in oxides usually puts it 0.2 to 0.7 eV under the highest, and with nitrogen can put it further. Its conduction edge passes over up to as many empty levels that are spread over fewer than ten atoms.", "run_times": ["r²SCAN and HSE06 on the channel's crystal (8 atoms): 8 s on 16 vCPUs (Intel Xeon).", "melt, quench and vibrations of the glass with PET-MAD, 6 runs (130 atoms): 1,594 to 1,760 s each on 4 vCPUs (Intel Xeon).", "r²SCAN relaxation of the glass in the DFT code, 6 runs (130 atoms): 505 to 1,236 s each on 16 vCPUs (AMD EPYC, Intel Xeon).", "levels of the glass in the DFT code, once with HSE06 and twice with dielectric-dependent PBE0, 6 runs (130 atoms): 222 to 370 s each on 16 vCPUs (AMD EPYC, Intel Xeon).", "melt and quench of the insulator on the channel with PET-MAD, 10 runs (305 atoms): 872 to 2,175 s each on 16 vCPUs (AMD EPYC, Intel Xeon).", "r²SCAN relaxation of the stack in the DFT code, 10 runs (401 atoms): 221 to 956 s each on 16 vCPUs (AMD EPYC, Intel Xeon)."]}